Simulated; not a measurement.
{"formula": "La5Cu4AuAl15", "space_group": "I4mm", "property": "Mössbauer parameters", "of": {"nucleus": "197Au"}, "method": {"name": "r²SCAN", "program": "dft", "known_error": "Those of linear gold(I) were 11 to 38% too small, and those of square-planar gold(III) up to 1.9 mm/s off, most of all where the measured one is near zero."}, "notes": ["Spin–orbit coupling is left out, which can move the gradients at and beside Au. In our tests it moved some heavy elements' by next to nothing, and Bi's in Bi₂Se₃ by over half.", "The line was fitted to shifts from −1.47 to +2.45 mm/s, so one outside that range may be further off."], "values": {"sites": {"Au": {"isomer_shift_mm_per_s": null, "quadrupole_splitting_mm_per_s": 0.06}}}, "structure": {"cell": {"a": 4.307, "c": 53.507}, "sites": [["La", "2a", 0, 0, 0], ["La", "2a", 0, 0, 0.1988], ["La", "2a", 0, 0, 0.3971], ["La", "2a", 0, 0, 0.5996], ["La", "2a", 0, 0, 0.798], ["Cu", "2a", 0, 0, 0.0726], ["Cu", "2a", 0, 0, 0.2709], ["Cu", "2a", 0, 0, 0.6718], ["Cu", "2a", 0, 0, 0.87], ["Au", "2a", 0, 0, 0.472], ["Al", "2a", 0, 0, 0.118], ["Al", "2a", 0, 0, 0.3162], ["Al", "2a", 0, 0, 0.5191], ["Al", "2a", 0, 0, 0.7172], ["Al", "2a", 0, 0, 0.9154], ["Al", "4b", 0, 0.5, 0.0498], ["Al", "4b", 0, 0.5, 0.1491], ["Al", "4b", 0, 0.5, 0.2482], ["Al", "4b", 0, 0.5, 0.3473], ["Al", "4b", 0, 0.5, 0.4463]], "relaxed_in": "r²SCAN", "starting_structure": "a calculated one from the Materials Project"}, "ground_state": {"method": "r²SCAN", "program": "dft", "energy_above_hull_meV_per_atom": 2, "magnetic_order": "none"}, "notes_on_the_results": {"notes": ["The parameters are for atoms at rest. Velocities are for the γ ray of 77.3 keV. The splitting has the sign of eQVzz, for the ground level's tabulated quadrupole moment Q of +547 mb (Stone, IAEA, INDC(NDS)-0833, 2021).", "At Au the isomer shift comes out as +5.12 mm/s.", "At Au, a coarser mesh of k-points changes the quadrupole splitting by 0.06 mm/s.", "So its gradient, in 10²¹ V/m², isn't given as a value: Vzz = +0.59 along c (towards a neighbouring Al) and η = 0.", "By Löwdin's projections in the DFT code, Au's d orbitals hold 9.52 electrons, and dxy + dx²−y² − (dxz + dyz)/2 − dz² is +0.01, with z along the axis of Vzz. These counts move charge from anions to cations, so they compare only between sites with like neighbours, and to about 0.03 electron. A positive imbalance makes Vzz more positive, but uneven p orbitals, which aren't counted, often outweigh it.", "The isomer shift is against a source in Pt, from the density at the nucleus by a straight line that is fitted to the measured shifts of 12 sites. It misses those by nearly a fifth of their range, so the shift isn't given as a value."]}, "run_times": {"this_property": ["r²SCAN single point with electric field gradients (25 atoms, 225 k-points): 72 s on 4 vCPUs (Intel Xeon).", "r²SCAN single point with electric field gradients on a coarser k-mesh as a check (25 atoms, 121 k-points): 68 s on 4 vCPUs (Intel Xeon).", "r²SCAN single point (25 atoms, 225 k-points): 40 s on 16 vCPUs (AMD EPYC).", "Together these used 20 vCPU-minutes."]}}